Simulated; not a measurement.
{"material": "amorphous Hf₅₈Al₁₆La₁₃Ti₁₃ oxide", "family": "amorphous high-κ oxides", "design": {"base": "Hf", "second": "Al", "second_percent": 16, "third": "Ti", "third_percent": 13, "fourth": "La", "fourth_percent": 13, "nitrogen": 0}, "nominal_atomic_percent": {"Al": 5.6, "Hf": 20.32, "La": 4.55, "O": 64.97, "Ti": 4.55}, "method": "The learned potential PET-MAD-S 1.6 cooled 6 melts of about 98 atoms (starting temperature 4000 to 4400 K) at 89 to 98 K/ps, with its pressure corrected to DFT's, to 45% of their starting temperature, and then to 300 K in a few ps. r²SCAN+rVV10 then relaxed each glass's atoms and volume at 0 K. Springs kept the hot anions from pairing. So fast a quench leaves more disorder than a real glass has, and the composition may really crystallise or unmix. VASP then calculated the cells in r²SCAN+rVV10 at one k-point, without spin. A cell counts as relaxed if no force is over 0.15 eV/Å. A learned potential proposes how the ions follow a strain or a field, and directions in which it slides are pinned. That can leave one cell's modulus a fifth too high. The moduli are Voigt's averages, an upper bound. Neighbours are counted within 1.32 times the cation's usual distance to its three nearest anions, and their means are over the cations. The mean bond length averages each kind of bond's median. The formation energy is from the elements' crystals and molecules, whose runs had their own cutoff and k-meshes, with no correction. The electrons' responses are plain r²SCAN's. The spectrum is of independent electrons on a finer mesh, with the empty bands raised by HSE06's shift. Tauc's line is fitted where α is 30,000 to 200,000 per cm, and no gap is given where it ends well below the cells' lowest transitions. The index is at 633 nm, from ε∞ in a finite field, with that spectrum's dispersion.", "check_against_measurements": {"summary": "Against measurements on dense films and bulk glasses of oxides and oxynitrides, this method's mean error, and its root-mean-square error in a change, were: density 1% low and 5% (45 cases); Young's modulus 18% low and 21% (29 cases); index 1% high and 3% (34 cases); dielectric constant κ 3% low and 37% (76 cases); Tauc gap 13% low and 23% (31 cases, and 1 with no value). Over amorphous materials of all sorts, they were 1% high and 2% for 50 bond lengths, and 1% high and 13% for 53 coordination numbers. No formation energy or thermal conductivity was compared.", "properties": {"density": {"bar": "met", "least_change_taken_as_resolved": "12%"}, "Young's modulus": {"bar": "missed, with an error in a change of 21% (23% among films), against a bar of 11% and 64% for predicting no change", "least_change_taken_as_resolved": "26%"}, "refractive index": {"bar": "missed, with an error in a change of 4.1% among films, against a bar of 3.5% and 19% for predicting no change", "least_change_taken_as_resolved": "7%"}, "dielectric constant κ": {"bar": "missed, with an error in a change of 37% (45% among films), against a bar of 15% and 90% for predicting no change", "least_change_taken_as_resolved": "57%"}, "Tauc gap": {"bar": "missed, with an error in a change of 23%, against a bar of 9% and 39% for predicting no change", "least_change_taken_as_resolved": "26%"}, "mean bond length": {"bar": "missed, with an error in a change of 2.7% among films, against a bar of 2% and 22% for predicting no change", "least_change_taken_as_resolved": "4%"}, "mean coordination number": {"bar": "missed, with an error in a change of 13% (15% among films), against a bar of 10% and 69% for predicting no change", "least_change_taken_as_resolved": "17%"}}}, "density_g_per_cm3": {"mean": 7.504, "standard_error": 0.077, "cells": 6}, "youngs_modulus_gpa": {"mean": 134.741, "standard_error": 5.458, "cells": 6}, "refractive_index": {"mean": 2.06, "standard_error": 0.003, "cells": 4}, "static_dielectric_constant": {"mean": 18.962, "standard_error": 0.795, "cells": 4}, "tauc_gap_ev": {"mean": 4.368, "standard_error": 0.121, "cells": 4}, "mean_coordination": {"mean": 6.053, "standard_error": 0.053, "cells": 6}, "mean_bond_length_angstrom": {"mean": 2.111, "standard_error": 0.004, "cells": 6}, "formation_energy_ev_per_atom": {"mean": -3.624, "standard_error": 0.008, "cells": 6}, "reuss_lower_bound_on_youngs_modulus_gpa": 119.801, "neighbours": {"Al": {"O": {"number": 4.606, "median_distance_angstrom": 1.805}}, "Hf": {"O": {"number": 6.333, "median_distance_angstrom": 2.102}}, "La": {"O": {"number": 7.37, "median_distance_angstrom": 2.514}}, "O": {"Al": {"number": 0.396, "median_distance_angstrom": 1.805}, "Hf": {"number": 1.979, "median_distance_angstrom": 2.102}, "La": {"number": 0.518, "median_distance_angstrom": 2.514}, "Ti": {"number": 0.37, "median_distance_angstrom": 1.923}}, "Ti": {"O": {"number": 5.259, "median_distance_angstrom": 1.923}}}, "spectrum": {"note": "Near and below the gap it includes the defect states that so fast a quench leaves.", "photon_energy_ev": [3.4, 3.9, 4.4, 4.9, 5.4, 5.9, 6.4, 6.9, 7.4], "epsilon_2": [0.0, 0.001, 0.012, 0.152, 0.587, 1.102, 1.621, 2.474, 3.548]}, "notes_on_the_results": {"remarks": ["HSE06's highest filled and lowest empty levels at Γ, which may be a defect's, lie 4.42, 4.53, 4.82, 3.90 eV apart in the cells. It puts the six levels on each side of the gap 1.26 eV further apart, on average, than r²SCAN does.", "Tauc's line is fitted to the cells' mean r²SCAN spectrum of independent electrons, raised by that much, where α is 30,000 to 200,000 cm⁻¹. α first reaches 10,000 cm⁻¹ at 4.85 eV and 100,000 cm⁻¹ at 5.70 eV.", "The cells' own indices are 2.064, 2.052, 2.060, 2.065, and those cells' mean density is 7.508 g/cm³."]}, "run_times": ["melt and quench on the learned potential PET-MAD-S 1.6 (with VASP's single points, to correct its pressure), 6 runs (97 to 100 atoms): 6,806 to 8,189 s each on 4 vCPUs (AMD EPYC).", "r²SCAN+rVV10 relaxation in VASP, 6 runs (97 to 100 atoms): 324 to 3,213 s each on 16 vCPUs (AMD EPYC, Intel Xeon).", "r²SCAN response to a field in VASP, 4 runs (97 to 100 atoms): 2,064 to 2,753 s each on 16 vCPUs (AMD EPYC).", "r²SCAN+rVV10 force constants in VASP, 4 runs (97 to 100 atoms): 929 to 1,442 s each on 16 vCPUs (AMD EPYC).", "r²SCAN+rVV10 elastic constants in VASP, 6 runs (97 to 100 atoms): 1,057 to 3,816 s each on 16 vCPUs (AMD EPYC, Intel Xeon).", "HSE06 levels in VASP, 4 runs (97 to 100 atoms): 220 to 469 s each on 16 vCPUs (AMD EPYC, Intel Xeon).", "r²SCAN optical spectrum in VASP, 4 runs (97 to 100 atoms): 1,136 to 1,604 s each on 16 vCPUs (AMD EPYC)."]}